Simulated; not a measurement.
{"formula": "CuAuGa", "space_group": "I4mm", "property": "orbital make-up of the electronic states", "method": {"name": "r²SCAN, with Löwdin's projections of the states", "program": "our DFT code", "known_error": "In our tests on 61 crystals, our DFT code and VASP agreed within 0.05 eV on a centre and 1 point on a share nine times in ten, but another choice of orbitals often changes a share by 10 to 60% of itself, and typically moves a centre by 0.1 eV, or by 0.3 for an early metal's d and 0.7 for a metal's p."}, "notes": ["Our DFT code projects the states on free atoms' orbitals, made orthogonal by Löwdin's method, and our own script averages over energy, so counts and shares are approximate.", "A shell's centre is the mean energy of the middle 80% of its filled states, over all its element's atoms, and its marks are the means around their 10% and 90% points. Its count includes its share of the bonds, so a formally empty shell has one too.", "Energies are from the Fermi level, and states are counted down to −12 eV, or −17 for Ga 4s and Ga 4p. A shell may have gaps between its marks, so its centre is a mean and needn't be a level. Weight in a distant band can pull a mark far out, and the centre too.", "Densities of states are of both spins, and are converged to about 5%, except beside narrow peaks and in dips. Those at the Fermi level are averaged over about 0.1 eV, so beside a steep edge they take in its tail.", "The rest of the states lies in shells that aren't named, such as most elements' outer s, or in no orbital, as between the atoms. Most metals' empty p shells aren't projected on, so their neighbours' counts and shares take in part of that weight.", "These states are calculated without spin–orbit coupling, which would split Au 5d."], "values": {"filled_shells": {"Cu 3d": {"electrons_per_atom": 9.8, "centre_eV": -2.96, "lower_mark_eV": -4.6, "upper_mark_eV": -2.2}, "Au 5d": {"electrons_per_atom": 9.6, "centre_eV": -5.35, "lower_mark_eV": -6.8, "upper_mark_eV": -3.1}, "Ga 4s": {"electrons_per_atom": 1.4, "centre_eV": -6.66, "lower_mark_eV": -10.0, "upper_mark_eV": -0.9}, "Ga 4p": {"electrons_per_atom": 2.5, "centre_eV": -4.27, "lower_mark_eV": -8.2, "upper_mark_eV": -0.8}}, "states_at_the_fermi_level_per_eV_per_atom": 0.26, "mean_states_per_eV_per_atom_in_ranges_from_the_fermi_level": {"−1.5 to 0 eV": 0.33, "−0.3 to 0 eV": 0.28, "0 to 0.3 eV": 0.26, "0 to 1.5 eV": 0.24}, "shares_at_the_fermi_level_percent": {"Ga 4p": 39, "Ga 4s": 15, "Cu 3d": 12, "Au 5d": 8, "the rest": 26}, "states_at_the_fermi_level_per_eV_per_atom_of_its_element": {"Cu 3d": 0.095, "Au 5d": 0.065, "Ga 4s": 0.12, "Ga 4p": 0.3}}, "structure": {"cell": {"a": 3.332, "c": 8.079}, "sites": [["Cu", "2a", 0, 0, 0], ["Au", "2a", 0, 0, 0.3326], ["Ga", "2a", 0, 0, 0.6596]], "relaxed_in": "r²SCAN", "starting_structure": "a calculated one from the Alexandria database"}, "ground_state": {"method": "r²SCAN", "program": "our DFT code", "energy_above_hull_meV_per_atom": 63, "magnetic_order": "none"}, "notes_on_the_results": {"notes": ["Within 1.5 eV of the Fermi level the density of states, per eV and atom and averaged over about 0.1 eV, is highest (0.39) at the lower end of that range. Within 1.5 eV of the Fermi level it is lowest (0.19) at +1.45 eV."]}, "run_times": {"this_property": ["Our DFT code, r²SCAN single point with density of states (3 atoms, 12×12×12 k-mesh, 21×21×21 k-mesh for the density of states): 35 s on 4 vCPUs (AMD EPYC)."]}}